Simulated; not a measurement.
{"step": "C2H4* → CH2CH* + H*", "covered_by": "N*, 16 in the cell, or 13.8 a nm²", "face": "Al₃Sc(111)", "about": "Part of a network of reactions for the thermal atomic layer deposition of Al3Sc on itself. The slab was cut from the crystal at rev-vdW-DF2's lattice (a = 4.094 Å), and is 7.3 Å thick, with its lowest 50% of atoms held and Al and Sc outermost. In rev-vdW-DF2 it had the lowest surface energy of 9 endings of 5 low-index faces that aren't polar, each in its smallest cell, at chemical potentials midway between those of the film's equilibria with its two neighbouring solids. In rev-vdW-DF2's tests of this slab with Cl, CO and an adatom, a finer k-mesh than the energies' moved an energy of adsorption by up to 0.03 eV (2.3%), a wider cell (where the site was the same) by 0.04 eV (2.8%), and more held layers by 0.11 eV (7.6%), where the percentages are of those energies' mean size.", "method": "Plane-wave PAW DFT in our DFT code. rev-vdW-DF2 made the structures and vibrations, from starts that learned potentials proposed, and r²SCAN+rVV10, optB88-vdW and RPBE are single points on those structures. optB88-vdW is close kin to rev-vdW-DF2, so their agreement shows little. RPBE has no dispersion, so it binds large fragments too weakly, to the slab and to each other. A star marks what is adsorbed. Energies are electronic, with no zero-point energy unless they say so. PET-MAD ran with D3 dispersion. The slab is Al48Sc16, with its lowest 32 atoms held, in a cell of 1.16 nm² by 25 Å, with a dipole correction. Its k-mesh is 2×2 shifted for structures and 3×3 shifted for energies, which are extrapolated from a Gaussian smearing of 0.2 eV. Each energy had a search for lower electronic states. rev-vdW-DF2's also tested for a magnet, and the other methods have spin only where it found one. In a bond or a structure the slab's atoms are marked (s) and the layer's (l), and z is from the slab's highest atom under the layer alone. Atoms count as bonded within 1.22 times the sum of their covalent radii plus 0.1 Å, and hollows of different stacking aren't told apart. Wavenumbers are with the slab held still, so by the reduced mass the stretch of a bond to one of its atoms is too low, by up to about half where that atom is much the lighter. The layer is held still too, so the stretch of a heavy atom's bond to one of its light atoms can be several times too low. The layer's copies are spectators, and whatever the equation names is added to them. Every structure has that same count, which stay whole on the slab but are arranged anew, and its energy is taken against the layer alone, as its own search arranged it, which needn't be the lowest way. What is added can squeeze the spectators into the rest of a small cell, which can cost more than on a wide face at this coverage. Only a metal atom that is added, bare or in a complex, may bond to spectators, and not if one of its ligands is their like. Any other bond to one counts as another species, and so as another step. Whether such a layer would form, or last at a process's temperature, isn't tested here. Each reactant and product is at its lowest found, in a cell of its own with the whole layer.", "the_layer_alone_in_rev-vdW-DF2": {"copies_by_their_bonds": {"N to 2 Al and 1 Sc": 8, "N to 3 Al and 2 Sc": 4, "N to 3 Al and 1 Sc": 4}, "copies_under_a_slab_atom": 8, "it_rebuilds_the_face": "It moves atoms of the slab by up to about 1.2 Å."}, "search": "The learned potential PET-MAD began 18 scans and 40 guesses with the bonds half made, tried tops in 96 further arrangements of the spectators, and refined the lowest. DFT tried 2 of its lowest paths, and a lower one may exist. Moves between sites, of the spectators too, are taken to be faster than the step.", "known_errors": ["Against 15 barriers of small molecules on Ru, Rh, Ir and NiAl, derived from measurements (three are those of functionals that match molecular beams, one of them RPBE), the mean absolute error was 0.41 eV (46% of the mean size) in rev-vdW-DF2, 0.50 (55%) in r²SCAN+rVV10, 0.35 (39%) in optB88-vdW and 0.16 (18%) in RPBE. On average rev-vdW-DF2 put the 7 from the gas 0.56 eV (77%) too low, the 5 splittings on the surface 0.29 eV (31%) too low and the 3 recombinations 0.28 eV (22%) too high. In rev-vdW-DF2, 29 differences between them of over 0.2 eV (0.87 on average) were 58% off, and 86% had the right sign. So rev-vdW-DF2 missed our pass mark (0.2 eV and 25%, with differences under 50% off and 85% right in sign). RPBE met it. Trends between faces are barely tested. No measured case had a halogen, a precursor or a large ligand, or was on Mo or a silicide.", "That check is of clean faces. Among spectators only two values were checked, water's binding among O on Ru and CO's barrier to burning among O on Rh (with 0.44 of a layer, against the measured 0.5), and the mean absolute error was 0.18 eV (20% of the mean size) in rev-vdW-DF2, 0.33 (37%) in r²SCAN+rVV10, 0.18 (21%) in optB88-vdW and 0.27 (30%) in RPBE. These are too few for a pass.", "A lower arrangement may exist. A fragment that is no step's reactant has seldom had such a start.", "Of 161 random states and tops on covered faces, a search twice as long from another seed found one lower by over 0.1 eV for 29 (18%), by 1.12 eV at most, and only a higher one for 25. It found one for 1 of the 2 that had none.", "In 14 random cases with no spin in the narrower cells, VASP's r²SCAN+rVV10 gave the saddles' heights over their two ends within 0.008 eV of this program's on average (1.0% of their mean size), and 0.04 eV at worst."], "outcome": "The top is a saddle that was converged on DFT's forces, with a negative curvature along its mode. DFT relaxations from its two sides gave the structures before and after it. Those could stop at 0.05 eV/Å, so either may be a shelf and no true minimum.", "top_above_the_reactants_eV": {"covered": {"r²SCAN+rVV10": 2.05, "optB88-vdW": 2.02, "RPBE": 2.26}, "clean": {"rev-vdW-DF2": 1.01, "r²SCAN+rVV10": 1.09, "optB88-vdW": 1.03, "RPBE": 1.09}}, "top_above_the_free_molecule_eV": {"covered": {"r²SCAN+rVV10": 0.01, "RPBE": 1.61, "signs": "too near zero to tell"}, "clean": {"rev-vdW-DF2": 0.02, "r²SCAN+rVV10": -0.05, "optB88-vdW": 0.06, "RPBE": 0.83}}, "top_above_the_products_eV": {"covered": {"r²SCAN+rVV10": 2.06, "optB88-vdW": 2.36, "RPBE": 2.52}, "clean": {"rev-vdW-DF2": 0.81, "r²SCAN+rVV10": 0.88, "optB88-vdW": 0.85, "RPBE": 0.76}}, "reaction_energy_eV": {"covered": {"rev-vdW-DF2": -0.31, "r²SCAN+rVV10": -0.01, "optB88-vdW": -0.34, "RPBE": -0.26, "range": "0.33 eV, 143% of their mean size (0.33 eV without RPBE)", "signs": "too near zero to tell"}, "clean": {"rev-vdW-DF2": 0.2, "r²SCAN+rVV10": 0.21, "optB88-vdW": 0.18, "RPBE": 0.33}}, "rise_of_the_top_from_the_clean_face_eV": {"r²SCAN+rVV10": 0.06, "optB88-vdW": 0.37, "RPBE": 0.78, "signs": "agree"}, "rates": {"about": "By transition-state theory, at kT/h over the highest in free energy of the top and the two sides, with no tunnelling, diffusion or count of equivalent paths. Where two fragments meet, a constant is per site, and is to be multiplied by both coverages. The adsorbate's atoms vibrate harmonically on a rigid slab, with imaginary modes and those under 50 cm⁻¹ raised to that, which understates the entropy of what is loosely bound. They leave out the layer's own vibrations and the entropy of its arrangements.", "°C": [200, 300, 400], "forward": {"rev-vdW-DF2_zero_point_change_to_the_top_eV": -0.11, "rev-vdW-DF2_prefactor_over_the_top_at_300_°C_per_s": "5.4e+12", "log10_rate_constant_per_s": {"rev-vdW-DF2": [-7.4, -3.8, -1.3], "r²SCAN+rVV10": [-8.0, -4.3, -1.7], "optB88-vdW": [-7.6, -4.0, -1.5], "RPBE": [-10.2, -6.2, -3.3], "range": [2.8, 2.4, 2.0], "range_without_RPBE": [0.6, 0.5, 0.4]}}, "backward": {"rev-vdW-DF2_zero_point_change_to_the_top_eV": -0.01, "rev-vdW-DF2_prefactor_over_the_top_at_300_°C_per_s": "2.1e+13", "log10_rate_constant_per_s": {"rev-vdW-DF2": [-11.1, -6.7, -3.7], "r²SCAN+rVV10": [-8.5, -4.6, -1.9], "optB88-vdW": [-11.7, -7.3, -4.2], "RPBE": [-13.4, -8.7, -5.3], "range_without_RPBE": [3.2, 2.7]}}, "from_the_gas": {"about": "Of an ideal gas that is trapped at every collision, and then either leaves or takes this step, on 15 sites a nm². It assumes a free way to where the path begins, which may be a ready hole in the layer, so the real chance may be orders of magnitude lower.", "collisions_per_site_and_s_at_10_Pa": [15000.0, 14000.0, 13000.0], "log10_chance_per_collision_if_the_way_in_is_free": {"rev-vdW-DF2": [-8.5, -7.7, -7.1], "r²SCAN+rVV10": [-3.7, -3.7, -3.7], "optB88-vdW": [-8.2, -7.5, -6.9], "RPBE": [-20.7, -17.8, -15.7], "range": [17.0, 14.1, 12.0], "range_without_RPBE": [4.8, 4.0, 3.4]}}}, "in_rev-vdW-DF2": {"apart": {"C2H4*": "C to 1 Al and 1 Sc (×2)", "CH2CH*": "C to 2 Al and 1 Sc; C to 1 Al and 1 Sc; H to 1 Sc", "H*": "H to 2 Al"}, "along_the_path": {"before": {"eV_against_the_top_on_the_structures_mesh": -0.36, "parting_C4–H5_Å": 1.13, "bonded": "C to 1 Sc; C to 2 Al and 1 Sc"}, "top": {"eV_against_the_top_on_the_structures_mesh": 0.0, "parting_C4–H5_Å": 1.3, "bonded": "C to 1 Sc; C to 1 Al and 1 Sc; H to 1 Al and 1 Sc"}, "after": {"eV_against_the_top_on_the_structures_mesh": -0.82, "parting_C4–H5_Å": 2.47, "bonded": "C to 1 Al and 1 Sc; H to 1 Al and 1 Sc"}}, "at_the_top": {"bonds_to_the_slab_Å": {"C1–Sc(s)": [2.32], "C4–Al(s)": [2.04], "C4–Sc(s)": [2.47], "H5–Al(s)": [1.91], "H5–Sc(s)": [2.1]}, "own_bonds_Å": {"C1–H2": 1.1, "C1–H3": 1.1, "C1–C4": 1.45, "C4–H5": 1.3, "C4–H6": 1.11}, "bader_charge_e": -1.33, "bader_charges_e": {"C1": -0.35, "H2": -0.0, "H3": 0.04, "C4": -0.67, "H5": -0.36, "H6": 0.02}, "work_function_eV": {"the_layer_alone": 4.39, "with_it": 4.54}, "wavenumbers_cm-1": "265i 186 230 337 405 486 569 749 941 1096 1119 1167 1385 1416 1492 2871 2976 3050", "to_the_nearest_spectators_Å": ["H3–N(l) 2.37", "H5–N(l) 2.76", "H5–N(l) 2.95"], "structure_Å": "C1 0.00 0.00 1.91; H2 0.24 0.26 2.95; H3 -1.01 0.29 1.60; C4 0.54 -1.21 1.33; H5 1.79 -0.99 1.07; H6 0.80 -2.06 1.98; Sc(s) 1.29 0.85 0.18; Al(s) 0.13 -1.62 -0.63; Al(s) 2.92 -1.42 -0.41; N(l) -2.71 0.15 -0.06; N(l) 2.87 0.21 -1.18; N(l) 4.33 -2.25 0.26"}}, "doubts": ["Some of these results are doubtful; see the notes after them."], "notes_on_the_results": {"doubts": ["C2H4*, with the layer, moves an atom of the slab by about 1.62 Å, so it doesn't simply lie on the face as that was cut.", "CH2CH*, with the layer, moves an atom of the slab by about 1.77 Å, so it doesn't simply lie on the face as that was cut.", "H*, with the layer, moves an atom of the slab by about 1.65 Å, so it doesn't simply lie on the face as that was cut.", "The top, with the layer, moves an atom of the slab by about 1.43 Å, so it doesn't simply lie on the face as that was cut.", "The layer itself may not last. In rev-vdW-DF2 a structure of it in which one of the slab's atoms left its site lay 0.34 eV lower, and was set aside."]}, "run_times": ["a search for a fragment's layers with the learned potential PET-MAD (84 atoms): 2,096 s on 16 vCPUs (AMD EPYC).", "anneals by molecular dynamics, and relaxations with a learned potential, and not DFT (80 atoms): 84 s on one shared H100.", "relaxations with a learned potential, and not DFT (80 atoms): 1 s on one shared H100.", "rev-vdW-DF2 relaxation of a slab in our DFT code, 4 runs (80 atoms): 59 to 147 s each on 16 vCPUs (AMD EPYC, Intel Xeon).", "rev-vdW-DF2 single point on a slab in our DFT code, with a search for lower electronic states, 4 runs (80 to 86 atoms): 20 to 214 s each on 16 vCPUs (AMD EPYC, Intel Xeon).", "a search for a fragment's poses with the learned potential PET-MAD (70 atoms): 94 s on 16 vCPUs (AMD EPYC).", "a search for a step's saddles with the learned potential PET-MAD, 2 runs (70 to 86 atoms): 633 to 1,372 s each on 16 vCPUs (AMD EPYC, Intel Xeon).", "a search for a fragment's poses among spectators with the learned potential PET-MAD (86 atoms): 547 s on 16 vCPUs (Intel Xeon).", "rev-vdW-DF2 search for a saddle and its ends in our DFT code, with the learned potential PET-MAD choosing the steps (86 atoms): 664 s on 16 vCPUs (AMD EPYC).", "r²SCAN+rVV10 single point on a slab in our DFT code, with a search for lower electronic states, 2 runs (80 to 86 atoms): 107 to 261 s each on 16 vCPUs (AMD EPYC).", "optB88-vdW single point on a slab in our DFT code, with a search for lower electronic states, 2 runs (80 to 86 atoms): 30 to 35 s each on 16 vCPUs (AMD EPYC).", "RPBE single point on a slab in our DFT code, with a search for lower electronic states, 2 runs (80 to 86 atoms): 25 to 29 s each on 16 vCPUs (AMD EPYC, Intel Xeon).", "rev-vdW-DF2 force constants of an adsorbate by finite differences in our DFT code (86 atoms): 469 s on 16 vCPUs (Intel Xeon)."]}